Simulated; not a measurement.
{"step": "MoF6* + Si* → MoF5* + SiF*", "face": "tetragonal MoSi₂(112)", "about": "Part of a network of reactions for the thermal atomic layer deposition of MoSi2 on itself. The slab was cut from the crystal at rev-vdW-DF2's lattice (a = 3.215, c = 7.867 Å), and is 8.3 Å thick, with its lowest 57% of atoms held and Si outermost. In rev-vdW-DF2 it had the lowest surface energy of 19 endings of 9 low-index faces that aren't polar, each in its smallest cell, at chemical potentials midway between those of the film's equilibria with its two neighbouring solids. In rev-vdW-DF2's tests of this slab with Cl, CO and an adatom, a finer k-mesh than the energies' moved an energy of adsorption by up to 0.02 eV (1.8%), a wider cell (where the site was the same) by 0.03 eV (2.3%), and more held layers by 0.09 eV (7.4%), where the percentages are of those energies' mean size. Its outer atoms shift off their symmetric places, in patterns that lie within 0.02 eV a cell of one another. The film is taken to be this form of the crystal, though it may grow in another, or be amorphous.", "method": "Plane-wave PAW DFT in our DFT code. rev-vdW-DF2 made the structures and vibrations, from starts that learned potentials proposed, and r²SCAN+rVV10, optB88-vdW and RPBE are single points on those structures. optB88-vdW is close kin to rev-vdW-DF2, so their agreement shows little, and RPBE has no dispersion, so it binds large fragments too weakly. A star marks what is adsorbed. Each fragment is alone in its cell on a clean face, where a film that grows is crowded and rough. Energies are electronic, with no zero-point energy unless they say so. The slab is Mo24Si60, with its lowest 48 atoms held, in a cell of 1.24 nm² by 27.5 Å, with a dipole correction. Its k-mesh is 2×2 shifted for structures and 3×3 for energies, which are extrapolated from a Gaussian smearing of 0.2 eV. Each energy had a search for lower electronic states. rev-vdW-DF2's also tested for a magnet, and the other methods have spin only where it found one. Wavenumbers are with the slab held still, so by the reduced mass the stretch of a bond to one of its atoms is too low, by up to about half where that atom is much the lighter. Reactants and products are each at their lowest found, and apart, from runs that aren't among those timed here. For a metal complex that any cycle doses, a whole silane, H2, O2, O3 and N2O, that is only among the forms in which it lands from the gas. Atoms count as bonded within 1.22 times the sum of their covalent radii plus 0.1 Å, and hollows of different stacking aren't told apart.", "search": "The learned potential PET-MAD began 36 scans and 80 guesses with the bonds half made, and refined the lowest. Another learned potential climbed from 32 copies of the lowest tops. DFT tried 4 of the lowest paths, and a lower one may exist. Moves between sites and conformers are taken to be faster than the step. One calculator jumped between all these structures, which is the likely cause of any warning on its trajectory's energy.", "known_errors": ["Against 15 barriers of small molecules on Ru, Rh, Ir and NiAl, derived from measurements (three are those of functionals that match molecular beams, one of them RPBE), the mean absolute error was 0.41 eV (46% of the mean size) in rev-vdW-DF2, 0.50 (55%) in r²SCAN+rVV10, 0.35 (39%) in optB88-vdW and 0.16 (18%) in RPBE. On average rev-vdW-DF2 put the 7 from the gas 0.56 eV (77%) too low, the 5 splittings on the surface 0.29 eV (31%) too low and the 3 recombinations 0.28 eV (22%) too high. In rev-vdW-DF2, 29 differences between them of over 0.2 eV (0.87 on average) were 58% off, and 86% had the right sign. So rev-vdW-DF2 missed our pass mark (0.2 eV and 25%, with differences under 50% off and 85% right in sign). RPBE met it. Trends between faces are barely tested. No measured case had a halogen, a precursor or a large ligand, or was on Mo or a silicide.", "In all 26 whole reactions that were checked against tabulated enthalpies (of metal halides, carbonyls and RuO₄), all four methods put the way from the gaseous precursor to the film too far uphill, by a mean 1.6 to 1.9 eV a molecule (47% to 57% of the mean size). Their spread doesn't show this error, and how it's shared among the steps is unknown.", "A random 162 steps were searched again on PET-MAD alone, about three times as hard and from another seed. In rev-vdW-DF2 its top was over 0.1 eV lower (about 14% of a typical barrier) in 24, and that much higher in 11. Only 10 of the lower ones were converged saddles that lead to the products, and those were at most 0.5 eV lower.", "As a test of the program alone, VASP made r²SCAN+rVV10 single points on the same structures for 1099 steps of smaller fragments without spin. Its barriers differed from our DFT code's by a mean 0.004 eV (0.6% of their mean size), and by at most 0.03."], "outcome": "On the lowest proposed path DFT couldn't converge this step's saddle, so the barrier is only an estimate, which may be too high or too low. The top is no stationary point: DFT relaxed it with its reacting coordinates held where PET-MAD's path was highest, and with springs on any other bond within the adsorbate that was about to part. Its distances from the slab were held too, as a first relaxation slid away from that point or was otherwise unsound. ", "reaction_energy_eV": {"rev-vdW-DF2": -0.57, "r²SCAN+rVV10": -0.84, "optB88-vdW": -0.5, "RPBE": -0.23, "range": "0.61 eV, 114% of their mean size (0.34 eV without RPBE)", "signs": "agree"}, "in_rev-vdW-DF2": {"apart": {"MoF6*": "F to 1 Si (×2)", "Si*": "Si to 1 Mo and 4 Si", "MoF5*": "Mo to 1 Mo and 2 Si; F to 1 Si (×3)", "SiF*": "Si to 1 Mo and 4 Si"}, "at_the_top": {"bonds_to_the_slab_Å": {"Mo1–Si(s)": [2.54, 2.7], "Mo1–Mo(s)": [3.27], "F3–Si(s)": [2.0], "F5–Si(s)": [1.7], "F6–Si(s)": [1.74], "Si8–Si(s)": [2.41, 2.44, 2.69, 2.7], "Si8–Mo(s)": [3.04]}, "own_bonds_Å": {"Mo1–F2": 1.88, "Mo1–F4": 1.85, "Mo1–F5": 2.33, "Mo1–F6": 2.21, "Mo1–F7": 1.91, "F3–Si8": 1.86}, "bader_charge_e": -1.92, "bader_charges_e": {"Mo1": 1.91, "F2": -0.58, "F3": -0.88, "F4": -0.58, "F5": -0.88, "F6": -0.84, "F7": -0.59, "Si8": 0.51}, "work_function_eV": {"clean": 4.58, "with_it": 5.43}, "d_band_centre_of_the_bonded_atoms_when_clean_eV": -0.28, "moment_of_the_cell_μB": 0.84, "largest_move_of_a_slab_atom_Å": 0.76, "wavenumbers_cm-1": "136i 55 67 88 100 119 137 156 160 179 181 206 237 239 256 277 285 324 406 451 483 580 614 657"}}, "notes": ["MoF6* is taken as it lands from the gas, with no full bond from its Mo to the slab. A form with one may be much lower, and may be the one in which it lands on another face."], "doubts": ["Some of these results are doubtful; see the notes after them."], "notes_on_the_results": {"doubts": ["SiF* moves distant atoms of the slab by up to 0.43 Å, so its energy may include a change of the face itself.", "The top moves an atom of the slab by 0.76 Å, so it doesn't simply lie on the face as that was cut."]}, "run_times": ["a search for a fragment's poses with the learned potential PET-MAD (91 atoms): 348 s on 16 vCPUs (AMD EPYC).", "a search for a step's saddles with the learned potential PET-MAD (92 atoms): 2,846 s on 16 vCPUs (AMD EPYC).", "rev-vdW-DF2 search for a saddle and its ends in our DFT code, with the learned potential PET-MAD choosing the steps, 2 runs (92 atoms): 1,309 to 8,927 s each on 16 vCPUs (AMD EPYC).", "rev-vdW-DF2 relaxation of a slab in our DFT code (84 atoms): 23 s on 16 vCPUs (AMD EPYC).", "rev-vdW-DF2 single point on a slab in our DFT code, with a search for lower electronic states, 3 runs (84 to 92 atoms): 18 to 401 s each on 16 vCPUs (AMD EPYC).", "r²SCAN+rVV10 single point on a slab in our DFT code, with a search for lower electronic states, 2 runs (84 to 92 atoms): 123 to 518 s each on 16 vCPUs (AMD EPYC).", "optB88-vdW single point on a slab in our DFT code, with a search for lower electronic states, 2 runs (84 to 92 atoms): 34 to 299 s each on 16 vCPUs (AMD EPYC).", "RPBE single point on a slab in our DFT code, with a search for lower electronic states, 2 runs (84 to 92 atoms): 23 to 249 s each on 16 vCPUs (AMD EPYC).", "searches for saddles and their ends with a learned potential, and not DFT (92 atoms): 37 s on one shared H100.", "rev-vdW-DF2 relaxation of a held top in our DFT code, with the learned potential PET-MAD choosing the steps (92 atoms): 213 s on 16 vCPUs (AMD EPYC).", "rev-vdW-DF2 force constants of an adsorbate by finite differences in our DFT code, 2 runs (92 atoms): 672 to 703 s each on 16 vCPUs (AMD EPYC)."]}